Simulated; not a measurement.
{"formula": "Ni8RuPt2", "space_group": "P-1", "property": "plasma frequency and Fermi velocity", "method": {"name": "r²SCAN", "program": "The DFT code and BoltzTraP2 26.3.1", "known_error": "In our tests on 28 metals, its plasma frequencies missed the measured ones by 13% in the median and were mostly too high, most of all in the magnets Fe and FeSn, at 1.7 and 2.6 times the measured."}, "notes": ["BoltzTraP2 interpolated the bands from 13574 irreducible k-points. The sums over the Fermi surface are at 300 K, without spin–orbit coupling. The plasma frequency is Drude's, unscreened. All electrons are taken to have one mean free path λ, which isn't calculated. Correlations that make electrons heavier are left out.", "These are the figures of the magnetic order that is given, and can change much with that order.", "The remaining notes are on the crystal's structure and ground state.", "The magnetic orders were compared without spin–orbit coupling, which is strong on Ru, and can change which is lowest.", "r²SCAN can give a metal moments that are too large, or that the real one lacks, and can choose the wrong order."], "values": {"plasma_frequency_eV": 4.35, "rms_fermi_velocity_1e5_m_per_s": 2.98, "resistivity_times_mean_free_path_1e-16_ohm_m2": 10.1, "lowest_plasma_frequency_eV": 4.2, "highest_plasma_frequency_eV": 4.52, "resistivity_times_mean_free_path_along_best_axis_1e-16_ohm_m2": 9.42, "resistivity_times_mean_free_path_along_worst_axis_1e-16_ohm_m2": 11.6, "spin_polarisation_of_current_percent": 47}, "structure": {"cell": {"a": 4.428, "b": 4.427, "c": 6.796, "alpha": 96.38, "beta": 90.71, "gamma": 99.25}, "sites": [["Ni", "2i", 0.0895, 0.5423, 0.1819], ["Ni", "2i", 0.1803, 0.0982, 0.3642], ["Ni", "2i", 0.2625, 0.6325, 0.5459], ["Ni", "2i", 0.4553, 0.7251, 0.9067], ["Ru", "1a", 0, 0, 0], ["Pt", "2i", 0.3702, 0.185, 0.7234]], "relaxed_in": "r²SCAN", "starting_structure": "a calculated one from the Alexandria database"}, "ground_state": {"method": "r²SCAN", "program": "dft", "energy_above_hull_meV_per_atom": 49, "magnetic_order": "ferromagnetic"}, "notes_on_the_results": {"notes": ["The plasma frequency is 4.52 eV at 24° from [101], 4.32 at 29° from the normal to the ac plane and 4.20 at 3° from [1−1−1], with a root mean square of 4.35.", "The resistivity times λ is 9.42 × 10⁻¹⁶ Ω m² at 17° from the normal to the bc plane, 9.64 at 20° from c and 11.6 at 19° from b, with a harmonic mean of 10.1.", "The mean plasma frequency is 3.73 eV for the majority spin and 2.23 eV for the minority spin, which add in squares. In these sums the two spins have 0.18 and 0.79 states per eV and atom, with root-mean-square velocities of 5.93 and 1.69 × 10⁵ m/s. With one relaxation time, the current's spin polarisation is 47%, in favour of the majority spin."]}, "run_times": {"this_property": ["r²SCAN single point with band energies, 71 runs (11 atoms, 704 k-points, spin-polarised): from 41 s to 3.0 min (both of those: bands at 320 k-points) on 16 vCPUs, summing to 1.9 h.", "BoltzTraP2, band interpolation and Boltzmann transport, 3 runs (11 atoms): from 18 s (20 bands, 282 irreducible k-points) to 43 s (21 bands, 2,244 irreducible k-points) on 4 vCPUs (AMD EPYC), summing to 81 s.", "BoltzTraP2, band interpolation and Boltzmann transport, 2 runs (11 atoms, 21 bands): 2.3 min (6,442 irreducible k-points) and 15 min (13,574 irreducible k-points) on 32 vCPUs (AMD EPYC).", "Together these used 41 vCPU-hours."]}}